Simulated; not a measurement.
{"formula": "Cs2NaBiBr6", "space_group": "P2_1/c", "property": "electric field gradients and quadrupole couplings", "method": {"name": "r²SCAN+rVV10", "program": "dft", "known_error": "In our tests on 74 crystals, 83 quadrupole couplings of various elements lay typically 10% from the measured ones, and within 25% four times in five, though small ones can be far off."}, "notes": ["The gradients are for atoms at rest. Vzz is the tensor's principal value of largest size. A coupling is the size of eQVzz/h, for the isotope's tabulated quadrupole moment Q (Stone, IAEA, INDC(NDS)-0833, 2021, and for Bi arXiv:2503.19488). A site's number counts its element's sites in the structure's order. The gradients are calculated with harder PAW data than usual, which can change the gradients at elements other than Bi by about a tenth.", "Spin–orbit coupling is left out, which can move the gradients at and beside Bi. In our tests it moved some heavy elements' by next to nothing, and Bi's in Bi₂Se₃ by over half.", "The remaining notes are on the crystal's structure and ground state.", "Without spin–orbit coupling, the gap in r²SCAN+rVV10 of a compound of Pb, Bi or Po can be far wider than the real one, as it is in PbTe and Bi₂Te₃.", "With spin–orbit coupling a gap in r²SCAN+rVV10 is usually too narrow, so it needn't be nearer the real one than the gap without."], "values": {"sites": {"Cs": {"Vzz_1e21_V_per_m2": 2.92, "asymmetry": 0.32, "isotope": "133Cs", "quadrupole_coupling_size_MHz": 0.242, "highest_NQR_line_MHz": 0.051}, "Na": {"Vzz_1e21_V_per_m2": 0.103, "asymmetry": 0.21, "isotope": "23Na", "quadrupole_coupling_size_MHz": 0.26, "highest_NQR_line_MHz": 0.131}, "Bi": {"Vzz_1e21_V_per_m2": 0.5, "asymmetry": 0.6, "Vzz_axis": "at 18° to its shortest bond (to Br)", "isotope": "209Bi", "quadrupole_coupling_size_MHz": 5.09, "highest_NQR_line_MHz": 0.822}, "Br1": {"Vzz_1e21_V_per_m2": 21.5, "asymmetry": 0.06, "isotope": "79Br", "quadrupole_coupling_size_MHz": 160, "highest_NQR_line_MHz": 80.2}, "Br2": {"Vzz_1e21_V_per_m2": 21.6, "asymmetry": 0.06, "isotope": "79Br", "quadrupole_coupling_size_MHz": 161, "highest_NQR_line_MHz": 80.5}, "Br3": {"Vzz_1e21_V_per_m2": 21.5, "asymmetry": 0.02, "isotope": "79Br", "quadrupole_coupling_size_MHz": 161, "highest_NQR_line_MHz": 80.3}}}, "structure": {"cell": {"a": 7.967, "b": 7.98, "c": 13.89, "beta": 124.82}, "sites": [["Cs", "4e", 0.2422, 0.0325, 0.7496], ["Na", "2a", 0, 0, 0], ["Bi", "2d", 0.5, 0, 0.5], ["Br", "4e", 0.1927, 0.2136, 0.4768], ["Br", "4e", 0.2678, 0.7148, 0.4805], ["Br", "4e", 0.2935, -0.004, 0.2517]], "relaxed_in": "r²SCAN+rVV10", "starting_structure": "a calculated one from the Alexandria database"}, "ground_state": {"method": "r²SCAN+rVV10", "program": "dft", "energy_above_hull_meV_per_atom": 5, "magnetic_order": "none"}, "notes_on_the_results": {"notes": ["By Löwdin's projections, Bi's p orbital along the axis of Vzz holds 0.66 electrons, and the two across it 0.66 each on average. These counts move charge from anions to cations, so they compare only between sites with like neighbours, and to about 0.03 electron. In our tests an imbalance of under 0.2 electron followed the gradient poorly."]}, "run_times": {"this_property": ["r²SCAN+rVV10 single point with electric field gradients (20 atoms, 60 k-points, 800 eV cutoff): 66 s on 16 vCPUs (AMD EPYC).", "r²SCAN+rVV10 single point (20 atoms, 60 k-points): 21 s on 16 vCPUs (AMD EPYC).", "Together these used 23 vCPU-minutes."]}}